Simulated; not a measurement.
{"step": "CH3CH(CH2)CH3* → CH3C(CH2)CH3* + H*", "abbreviations": {"CH3CH(CH2)CH3": "isobutyl, C4H9"}, "face": "IrAl(110)", "about": "Part of a network of reactions for the thermal atomic layer deposition of IrAl on itself. The slab was cut from the crystal at rev-vdW-DF2's lattice (a = 3.006 Å), and is 6.5 Å thick, with its lowest 50% of atoms held and Al and Ir outermost. In rev-vdW-DF2 it had the lowest surface energy, by only 1 to 3%, of 8 endings of 5 low-index faces that aren't polar, each in its smallest cell, at chemical potentials midway between those of the film's equilibria with its two neighbouring solids. In rev-vdW-DF2's tests of this slab with Cl, CO and an adatom, a finer k-mesh than the energies' moved an energy of adsorption by up to 0.04 eV (2.2%), a wider cell (where the site was the same) by 0.02 eV (1.0%), and more held layers by 0.08 eV (4.1%), where the percentages are of those energies' mean size.", "method": "Plane-wave PAW DFT in our DFT code. rev-vdW-DF2 made the structures and vibrations, from starts that learned potentials proposed, and r²SCAN+rVV10, optB88-vdW and RPBE are single points on those structures. optB88-vdW is close kin to rev-vdW-DF2, so their agreement shows little, and RPBE has no dispersion, so it binds large fragments too weakly. A star marks what is adsorbed. Each fragment is alone in its cell on a clean face, where a film that grows is crowded and rough. Energies are electronic, with no zero-point energy unless they say so. The slab is Al32Ir32, with its lowest 32 atoms held, in a cell of 1.02 nm² by 25 Å, with a dipole correction. Its k-mesh is 2×2 shifted for structures and 3×3 for energies, which are extrapolated from a Gaussian smearing of 0.2 eV. Each energy had a search for lower electronic states. rev-vdW-DF2's also tested for a magnet, and the other methods have spin only where it found one. Wavenumbers are with the slab held still, so by the reduced mass the stretch of a bond to one of its atoms is too low, by up to about half where that atom is much the lighter. Reactants and products are each at their lowest found, and apart, from runs that aren't among those timed here. Atoms count as bonded within 1.22 times the sum of their covalent radii plus 0.1 Å, and hollows of different stacking aren't told apart.", "search": "The learned potential PET-MAD began 18 scans and 40 guesses with the bonds half made, and refined the lowest, which it also tried at 24 other places. Another learned potential climbed from 32 copies of the lowest tops. DFT tried 4 of the lowest paths, and a lower one may exist. Moves between sites and conformers are taken to be faster than the step. One calculator jumped between all these structures, which is the likely cause of any warning on its trajectory's energy.", "known_errors": ["Against 15 barriers of small molecules on Ru, Rh, Ir and NiAl, derived from measurements (three are those of functionals that match molecular beams, one of them RPBE), the mean absolute error was 0.41 eV (46% of the mean size) in rev-vdW-DF2, 0.50 (55%) in r²SCAN+rVV10, 0.35 (39%) in optB88-vdW and 0.16 (18%) in RPBE. On average rev-vdW-DF2 put the 7 from the gas 0.56 eV (77%) too low, the 5 splittings on the surface 0.29 eV (31%) too low and the 3 recombinations 0.28 eV (22%) too high. In rev-vdW-DF2, 29 differences between them of over 0.2 eV (0.87 on average) were 58% off, and 86% had the right sign. So rev-vdW-DF2 missed our pass mark (0.2 eV and 25%, with differences under 50% off and 85% right in sign). RPBE met it. Trends between faces are barely tested. No measured case had a halogen, a precursor or a large ligand, or was on Mo or a silicide.", "A random 162 steps were searched again on PET-MAD alone, about three times as hard and from another seed. In rev-vdW-DF2 its top was over 0.1 eV lower (about 14% of a typical barrier) in 24, and that much higher in 11. Only 10 of the lower ones were converged saddles that lead to the products, and those were at most 0.5 eV lower.", "As a test of the program alone, VASP made r²SCAN+rVV10 single points on the same structures for 1099 steps of smaller fragments without spin. Its barriers differed from our DFT code's by a mean 0.004 eV (0.6% of their mean size), and by at most 0.03."], "outcome": "The top is a saddle that was converged on DFT's forces, with a negative curvature along its mode. DFT relaxations from its two sides gave the structures before and after it. Those could stop at 0.05 eV/Å, so either may be a shelf and no true minimum.", "top_above_the_reactants_eV": {"rev-vdW-DF2": 0.51, "r²SCAN+rVV10": 0.48, "optB88-vdW": 0.55, "RPBE": 0.65, "range": "0.17 eV, 31% of their mean size (0.07 eV without RPBE)"}, "reaction_energy_eV": {"rev-vdW-DF2": -0.58, "r²SCAN+rVV10": -0.73, "optB88-vdW": -0.48, "RPBE": -0.33, "range": "0.40 eV, 75% of their mean size (0.25 eV without RPBE)", "signs": "agree"}, "rates": {"about": "By transition-state theory, at kT/h over the highest in free energy of the top and the two sides, with no tunnelling, diffusion or count of equivalent paths. Where two fragments meet, a constant is per site, and is to be multiplied by both coverages. The adsorbate's atoms vibrate harmonically on a rigid slab, with imaginary modes and those under 50 cm⁻¹ raised to that, which understates the entropy of what is loosely bound.", "°C": [200, 300, 400], "forward": {"rev-vdW-DF2_zero_point_change_to_the_top_eV": -0.16, "rev-vdW-DF2_prefactor_over_the_top_at_300_°C_per_s": "8.3e+12", "log10_rate_constant_per_s": {"rev-vdW-DF2": [9.1, 9.8, 10.4], "r²SCAN+rVV10": [9.4, 10.1, 10.6], "optB88-vdW": [8.6, 9.4, 10.0], "RPBE": [7.6, 8.6, 9.3], "range": [1.8, 1.5, 1.3], "range_without_RPBE": [0.8, 0.7, 0.6]}}, "backward": {"rev-vdW-DF2_zero_point_change_to_the_top_eV": -0.05, "rev-vdW-DF2_prefactor_over_the_top_at_300_°C_per_s": "1.1e+13", "log10_rate_constant_per_s": {"rev-vdW-DF2": [1.9, 3.9, 5.3], "r²SCAN+rVV10": [0.6, 2.8, 4.4], "optB88-vdW": [2.5, 4.4, 5.7], "RPBE": [3.1, 4.9, 6.1], "range": [2.5, 2.1, 1.7], "range_without_RPBE": [1.9, 1.6, 1.3]}}}, "in_rev-vdW-DF2": {"apart": {"CH3CH(CH2)CH3*": "C to 1 Ir", "CH3C(CH2)CH3*": "C to 1 Ir (×2)", "H*": "H to 1 Ir"}, "along_the_path": {"before": {"eV_against_the_top_on_the_structures_mesh": -0.44, "parting_C4–H5_Å": 1.16, "bonded": "C to 1 Ir"}, "top": {"eV_against_the_top_on_the_structures_mesh": 0.0, "parting_C4–H5_Å": 1.73, "bonded": "C to 1 Ir; H to 1 Ir"}, "after": {"eV_against_the_top_on_the_structures_mesh": -0.66, "parting_C4–H5_Å": 3.02, "bonded": "C to 1 Ir (×2); H to 1 Ir"}}, "at_the_top": {"bonds_to_the_slab_Å": {"C1–Ir(s)": [2.26], "H5–Ir(s)": [1.66]}, "own_bonds_Å": {"C1–C4": 1.44, "C4–C6": 1.5, "C4–C10": 1.5}, "bader_charge_e": -0.02, "bader_charges_e": {"C1": -0.12, "C4": 0.01, "C6": 0.02, "C10": 0.02}, "work_function_eV": {"clean": 5.22, "with_it": 4.18}, "d_band_centre_of_the_bonded_atoms_when_clean_eV": -1.69, "largest_move_of_a_slab_atom_Å": 0.14, "wavenumbers_cm-1": "552i 42 68 107 140 169 233 251 334 391 393 493 525 703 780 893 906 966 992 1028 1033 1256 1267 1345 1356 1404 1409 1413 1431 1442 1740 2897 2903 2964 2966 2974 3018 3021 3044", "structure_Å": "C1 0.00 0.00 2.16; H2 -0.41 0.98 2.43; H3 1.06 -0.09 2.42; C4 -0.79 -1.08 2.70; H5 -1.48 -2.07 1.45; C6 -0.07 -2.26 3.29; H7 0.83 -2.54 2.72; H8 -0.71 -3.14 3.40; H9 0.27 -1.96 4.30; C10 -2.13 -0.77 3.28; H11 -2.77 -1.65 3.37; H12 -1.96 -0.37 4.30; H13 -2.67 0.01 2.71; Ir(s) 0.06 0.14 -0.10; Ir(s) -1.67 -2.30 -0.18"}}, "run_times": ["a search for a fragment's poses with the learned potential PET-MAD (77 atoms): 301 s on 16 vCPUs (AMD EPYC).", "a search for a step's saddles with the learned potential PET-MAD (77 atoms): 280 s on 16 vCPUs (AMD EPYC).", "rev-vdW-DF2 search for a saddle and its ends in our DFT code, with the learned potential PET-MAD choosing the steps, 2 runs (77 atoms): 245 to 418 s each on 16 vCPUs (AMD EPYC).", "rev-vdW-DF2 relaxation of a slab in our DFT code (64 atoms): 18 s on 16 vCPUs (AMD EPYC).", "rev-vdW-DF2 single point on a slab in our DFT code, with a search for lower electronic states, 3 runs (64 to 77 atoms): 13 to 179 s each on 16 vCPUs (AMD EPYC).", "r²SCAN+rVV10 single point on a slab in our DFT code, with a search for lower electronic states, 2 runs (64 to 77 atoms): 79 to 231 s each on 16 vCPUs (AMD EPYC, Intel Xeon).", "optB88-vdW single point on a slab in our DFT code, with a search for lower electronic states, 2 runs (64 to 77 atoms): 30 to 35 s each on 16 vCPUs (AMD EPYC).", "RPBE single point on a slab in our DFT code, with a search for lower electronic states, 2 runs (64 to 77 atoms): 19 to 25 s each on 16 vCPUs (AMD EPYC).", "searches for saddles and their ends with a learned potential, and not DFT (77 atoms): 14 s on one shared H100.", "rev-vdW-DF2 force constants of an adsorbate by finite differences in our DFT code, 3 runs (77 atoms): 298 to 894 s each on 16 vCPUs (AMD EPYC, Intel Xeon)."]}